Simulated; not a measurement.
{"formula": "GaAlP2", "space_group": "P-4m2", "property": "lattice thermal conductivity", "of": {"temperature_K": 600}, "method": {"name": "the phonons' Boltzmann equation with three-phonon, four-phonon and isotope scattering, and wave-like tunnelling between branches, on forces from r²SCAN", "program": "The DFT code, phono3py 4.13 and FourPhonon 1.3, with our own scripts for the force constants", "known_error": "In our test of r²SCAN near 300 K on 44 crystals that are bonded in three dimensions, it lay typically 13% above single crystals' measured values and 50% above polycrystals', and one in ten was off by a factor of 2."}, "notes": ["Ga and Al are ordered here on sites with like surroundings, over which a real sample may mix them at random. The conductivity is the ordered model's. Scattering by disorder is left out, so the disordered alloy's may be several times lower, above all where it mixes unlike masses.", "The conductivity is a mean over directions, for the perfect lattice as it is at 0 K, whether or not that survives to this temperature.", "The force constants were fitted to the forces in 128 randomly displaced supercells, with Born charges found by perturbation theory with r²SCAN.", "The strongest bonds set the cubic forces' share, which says little of a loosely held atom.", "The carriers' medians are weighted by the heat that each mode carries, and that of the free path needn't be the product of the other two. These medians follow whichever modes still carry the heat, so more scattering can raise them.", "Branches are counted from the lowest at each wavevector.", "The phonons' mesh has 3,757 wavevectors, and a listed mode's share of the heat is that of all its equivalent wavevectors together. The modes nearest Γ also stand for the longer waves that the mesh misses, so their shares, and those of the lowest frequencies, depend on the mesh.", "The grains' walls are taken to scatter every phonon.", "Wavevectors q are in the reciprocal axes of the conventional cell.", "The remaining notes are on the crystal's structure and ground state.", "The gap in r²SCAN is typically 20 to 30% too narrow, by our tests."], "values": {"conductivity_W_per_m_K": 23, "conductivity_by_axis_W_per_m_K": {"a": 25, "b": 25, "c": 19}, "isotopically_pure_conductivity_W_per_m_K": 23, "conductivity_in_100_nm_grains_W_per_m_K": 11, "lattice_thermal_diffusivity_mm2_per_s": 12, "isochoric_heat_capacity_MJ_per_m3_K": 1.94, "heat_carriers": {"median_free_path_nm": 120, "median_speed_km_per_s": 3.5, "median_lifetime_ps": 28, "percent_of_heat_capacity_that_carries_half_the_heat": 0.9}, "frequency_below_which_heat_is_carried_cm-1": {"50%": 65, "90%": 169}, "percent_of_heat_by_frequency_cm-1": {"0 to 20": 4, "20 to 40": 20, "40 to 60": 22, "60 to 80": 11, "80 to 100": 12, "100 to 120": 8, "120 to 140": 7, "140 to 160": 5, "160 to 180": 4, "180 to 200": 3, "over 200": 4}, "percent_of_heat_by_branch": {"1": 34, "2": 26, "3": 22, "4": 9, "5": 7, "6": 1, "7 to 12": 1}, "modes_that_carry_the_most_heat": [{"branch": 1, "at": "q = (1/17, 0, 0)", "equivalent_wavevectors": 4, "frequency_cm-1": 17, "speed_km_per_s": 3.3, "lifetime_ps": 740, "percent_of_heat": 3.8}, {"branch": 3, "at": "q = (1/17, 0, 0)", "equivalent_wavevectors": 4, "frequency_cm-1": 37, "speed_km_per_s": 7.0, "lifetime_ps": 140, "percent_of_heat": 3.3}, {"branch": 3, "at": "q = (1/17, 0, 1/13)", "equivalent_wavevectors": 8, "frequency_cm-1": 52, "speed_km_per_s": 7.3, "lifetime_ps": 67, "percent_of_heat": 2.7}, {"branch": 1, "at": "q = (1/17, 0, 1/13)", "equivalent_wavevectors": 8, "frequency_cm-1": 25, "speed_km_per_s": 3.5, "lifetime_ps": 280, "percent_of_heat": 2.6}, {"branch": 3, "at": "q = (1/17, 1/17, 0)", "equivalent_wavevectors": 4, "frequency_cm-1": 47, "speed_km_per_s": 6.3, "lifetime_ps": 150, "percent_of_heat": 2.4}, {"branch": 2, "at": "q = (1/17, 0, 1/13)", "equivalent_wavevectors": 8, "frequency_cm-1": 27, "speed_km_per_s": 3.9, "lifetime_ps": 170, "percent_of_heat": 2.0}, {"branch": 1, "at": "q = (1/17, 1/17, 1/13)", "equivalent_wavevectors": 8, "frequency_cm-1": 29, "speed_km_per_s": 3.8, "lifetime_ps": 200, "percent_of_heat": 2.0}, {"branch": 3, "at": "q = (0, 0, 1/13)", "equivalent_wavevectors": 2, "frequency_cm-1": 31, "speed_km_per_s": 6.5, "lifetime_ps": 200, "percent_of_heat": 1.8}], "heat_capacity_weighted_anharmonic_linewidth_percent_of_frequency": 1.1, "cubic_forces_at_classical_thermal_displacements_percent_of_harmonic": 21, "four_phonon_percent_of_heat_carrying_phonons_scattering": 12, "tunnelling_percent_of_conductivity": 0}, "structure": {"cell": {"a": 3.867, "c": 5.464}, "sites": [["Ga", "1a", 0, 0, 0], ["Al", "1c", 0.5, 0.5, 0.5], ["P", "2g", 0, 0.5, 0.2501]], "relaxed_in": "r²SCAN", "starting_structure": "a calculated one from the Materials Project"}, "ground_state": {"method": "r²SCAN", "program": "dft", "energy_above_hull_meV_per_atom": 4, "magnetic_order": "none"}, "notes_on_the_results": {"notes": ["The conductivity would be 15% higher without four-phonon scattering, and 2% lower in the relaxation-time approximation.", "Our own correction for the longest sound waves, which phono3py's mesh samples poorly, gives 11% of the conductivity.", "A separate calculation of its harmonic spectrum, by frozen waves, found no imaginary mode at its own wavevectors."]}, "run_times": {"this_property": ["Drawing of randomly displaced supercells: 1 s on 4 vCPUs (AMD EPYC).", "r²SCAN single point, 120 runs: from 4 s (16 atoms, 18 k-points) to 19 s (28 atoms, 15 k-points) on 4 vCPUs (AMD EPYC), summing to 19 min.", "r²SCAN single point, 12 runs: from 5 s (28 atoms, 18 k-points) to 10 s (32 atoms, 3×3×3 k-mesh) on 16 vCPUs (AMD EPYC), summing to 95 s.", "r²SCAN DFPT permittivity and Born charges with their ground state (4 atoms, 245 k-points, 700-point k-mesh for the density and further k-points of its own for the field's response): 22 s on 4 vCPUs (Intel Xeon 6975P-C).", "phono3py and FourPhonon, phonon Boltzmann transport with three-phonon scattering and randomly sampled four-phonon processes, after a fit of force constants to given forces (4 atoms, 3,757 three-phonon q-points): 2.6 min on 16 vCPUs (AMD EPYC).", "Together these used 2.4 vCPU-hours."]}}